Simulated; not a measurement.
{"material": "amorphous Si₅₉Ge₄₁ oxide", "family": "silicate glasses and oxynitrides", "design": {"base": "Si", "second": "Ge", "second_percent": 41, "third": null, "third_percent": 0, "fourth": null, "fourth_percent": 0, "nitrogen": 0}, "nominal_atomic_percent": {"Ge": 13.67, "O": 66.67, "Si": 19.67}, "method": "One cell of this glass, which learned potentials quenched from the melt and DFT then relaxed. One cell's values scatter about the glass's. Springs kept the hot anions from pairing. So fast a quench leaves more disorder than a real glass has, and the composition may really crystallise or unmix. VASP then calculated the cells in r²SCAN+rVV10 at one k-point, without spin. A cell counts as relaxed if no force is over 0.15 eV/Å. A learned potential proposes how the ions follow a strain or a field, and directions in which it slides are pinned. That can leave one cell's modulus a fifth too high. The moduli are Voigt's averages, an upper bound. Neighbours are counted within 1.32 times the cation's usual distance to its three nearest anions, and their means are over the cations. The mean bond length averages each kind of bond's median. The formation energy is from the elements' crystals and molecules, whose runs had their own cutoff and k-meshes, with no correction. The electrons' responses are plain r²SCAN's. The spectrum is of independent electrons on a finer mesh, with the empty bands raised by HSE06's shift. Tauc's line is fitted where α is 30,000 to 200,000 per cm, and no gap is given where it ends well below the cells' lowest transitions. The index is at 633 nm, from ε∞ in a finite field, with that spectrum's dispersion.", "check_against_measurements": {"summary": "Against measurements on dense films and bulk glasses of oxides and oxynitrides, this method's mean error, and its root-mean-square error in a change, were: density 1% low and 5% (45 cases); Young's modulus 18% low and 21% (29 cases); index 1% high and 3% (34 cases); dielectric constant κ 3% low and 37% (76 cases); Tauc gap 13% low and 23% (31 cases, and 1 with no value). Over amorphous materials of all sorts, they were 1% high and 2% for 50 bond lengths, and 1% high and 13% for 53 coordination numbers. No formation energy or thermal conductivity was compared.", "properties": {"density": {"bar": "met", "least_change_taken_as_resolved": "12%"}, "Young's modulus": {"bar": "missed, with an error in a change of 21% (23% among films), against a bar of 11% and 64% for predicting no change", "least_change_taken_as_resolved": "26%"}, "refractive index": {"bar": "missed, with an error in a change of 4.1% among films, against a bar of 3.5% and 19% for predicting no change", "least_change_taken_as_resolved": "7%"}, "dielectric constant κ": {"bar": "missed, with an error in a change of 37% (45% among films), against a bar of 15% and 90% for predicting no change", "least_change_taken_as_resolved": "57%"}, "Tauc gap": {"bar": "missed, with an error in a change of 23%, against a bar of 9% and 39% for predicting no change", "least_change_taken_as_resolved": "26%"}, "mean bond length": {"bar": "missed, with an error in a change of 2.7% among films, against a bar of 2% and 22% for predicting no change", "least_change_taken_as_resolved": "4%"}, "mean coordination number": {"bar": "missed, with an error in a change of 13% (15% among films), against a bar of 10% and 69% for predicting no change", "least_change_taken_as_resolved": "17%"}}}, "atoms_in_the_cell": {"Ge": 13, "O": 66, "Si": 20}, "density_g_per_cm3": 2.93, "youngs_modulus_gpa": 75.796, "mean_coordination": 4.03, "mean_bond_length_angstrom": 1.672, "formation_energy_ev_per_atom": -2.475, "bulk_modulus_gpa": 48.432, "shear_modulus_gpa": 30.583, "failures": [], "structure_from_the_learned_potential": {"cubic_cell_side_angstrom": 11.377, "positions_angstrom": {"Ge": [[1.488, 1.62, 7.904], [9.261, 6.356, 2.402], [5.822, 5.737, 3.21], [2.142, 5.713, 6.504], [2.259, 2.848, 5.313], [11.256, 10.891, 6.508], [5.015, 6.789, 6.461], [4.199, 9.728, 6.983], [2.6, 7.749, 8.925], [10.142, 1.609, 10.274], [7.015, 8.428, 3.759], [1.415, 3.244, 10.311], [8.492, 4.324, 9.802]], "O": [[1.771, 9.696, 0.967], [4.069, 7.351, 9.804], [1.022, 7.086, 0.941], [8.723, 0.091, 2.547], [2.849, 4.101, 6.401], [8.182, 10.364, 7.374], [1.004, 2.095, 6.265], [0.223, 4.566, 1.791], [7.595, 1.482, 7.108], [0.637, 0.074, 8.023], [2.475, 10.755, 3.194], [6.666, 6.979, 9.304], [2.929, 2.776, 11.038], [6.842, 0.219, 0.686], [9.591, 7.005, 0.837], [1.455, 8.343, 10.053], [3.084, 1.171, 8.464], [6.672, 9.858, 2.811], [8.334, 9.423, 0.861], [7.784, 7.185, 2.774], [0.499, 1.714, 10.487], [8.98, 5.727, 8.916], [9.133, 5.448, 5.711], [1.196, 4.893, 10.838], [7.691, 4.84, 11.244], [5.212, 5.007, 10.396], [9.353, 0.792, 8.97], [9.931, 0.65, 6.346], [1.88, 1.057, 1.351], [5.25, 2.362, 7.635], [9.113, 4.621, 2.238], [5.377, 8.463, 6.812], [9.852, 3.341, 10.227], [3.697, 10.232, 5.406], [1.908, 6.357, 8.116], [8.873, 8.187, 9.992], [10.721, 4.02, 4.24], [0.514, 5.812, 5.811], [5.789, 5.295, 1.531], [6.079, 2.813, 0.343], [7.074, 3.866, 6.382], [4.83, 5.756, 7.882], [1.1, 10.855, 5.302], [2.677, 5.268, 1.741], [9.666, 0.742, 0.308], [2.813, 9.114, 7.85], [5.509, 1.026, 9.842], [3.111, 1.359, 4.9], [8.494, 7.788, 7.456], [10.364, 2.239, 2.359], [7.128, 4.86, 3.985], [6.639, 6.383, 5.973], [3.395, 6.735, 5.75], [7.329, 3.355, 8.948], [2.004, 3.754, 3.851], [1.294, 3.242, 8.579], [11.298, 11.129, 2.269], [10.419, 6.607, 3.718], [5.06, 11.026, 7.731], [8.041, 8.895, 5.098], [4.362, 4.922, 3.762], [5.533, 7.419, 3.808], [10.401, 9.34, 6.429], [10.829, 9.117, 0.101], [3.725, 2.884, 2.149], [4.376, 0.826, 0.765]], "Si": [[7.622, 10.606, 1.707], [3.2, 1.889, 0.995], [4.695, 1.058, 8.436], [5.211, 6.265, 9.378], [9.368, 8.448, 0.117], [8.772, 0.491, 7.479], [6.8, 2.803, 7.53], [1.505, 10.971, 1.931], [10.061, 0.724, 1.887], [2.586, 11.184, 4.737], [7.547, 5.124, 5.529], [1.267, 5.49, 0.978], [10.575, 5.491, 4.927], [0.956, 8.533, 0.186], [8.767, 9.091, 6.553], [10.463, 3.806, 2.653], [3.214, 4.234, 2.862], [6.16, 4.437, 0.219], [8.23, 7.18, 8.918], [5.76, 1.235, 0.048]]}}, "structure_relaxed_by_dft": {"cubic_cell_side_angstrom": 11.323, "positions_angstrom": {"Ge": [[1.394, 1.621, 8.051], [9.189, 6.295, 2.37], [5.764, 5.651, 3.21], [2.134, 5.73, 6.5], [2.194, 2.842, 5.424], [11.192, 10.862, 6.412], [4.986, 6.792, 6.392], [4.181, 9.71, 6.937], [2.621, 7.742, 8.934], [10.156, 1.556, 10.133], [6.927, 8.351, 3.724], [1.519, 3.429, 10.144], [8.495, 4.268, 9.801]], "O": [[1.798, 9.635, 1.056], [4.109, 7.334, 9.779], [0.998, 7.07, 1.074], [8.69, 0.052, 2.457], [2.904, 4.158, 6.338], [8.127, 10.272, 7.308], [0.916, 2.116, 6.373], [0.194, 4.493, 1.76], [7.481, 1.45, 7.054], [0.616, 0.0, 7.945], [2.57, 10.964, 3.14], [6.696, 6.908, 9.24], [2.911, 2.866, 11.013], [6.793, 0.21, 0.666], [9.52, 6.937, 0.8], [1.488, 8.275, 10.104], [3.026, 1.135, 8.523], [6.605, 9.784, 2.769], [8.252, 9.338, 0.805], [7.685, 7.079, 2.755], [0.597, 1.75, 9.92], [9.003, 5.652, 8.888], [9.085, 5.451, 5.676], [1.192, 5.002, 10.797], [7.66, 4.799, 11.22], [5.202, 4.962, 10.313], [9.252, 0.774, 8.897], [9.838, 0.659, 6.268], [1.746, 1.049, 1.153], [5.181, 2.429, 7.667], [9.032, 4.558, 2.223], [5.377, 8.459, 6.768], [9.856, 3.284, 10.279], [3.626, 10.128, 5.349], [1.892, 6.373, 8.114], [8.909, 8.142, 9.889], [10.641, 3.99, 4.231], [0.513, 5.803, 5.784], [5.707, 5.25, 1.521], [6.013, 2.781, 0.356], [7.069, 3.905, 6.462], [4.807, 5.759, 7.818], [1.063, 10.865, 5.17], [2.64, 5.2, 1.806], [9.902, 0.662, 0.254], [2.833, 9.128, 7.887], [5.489, 0.982, 9.78], [3.127, 1.378, 5.096], [8.507, 7.7, 7.372], [10.293, 2.19, 2.359], [7.06, 4.756, 3.992], [6.608, 6.384, 5.899], [3.348, 6.787, 5.727], [7.358, 3.249, 8.972], [1.926, 3.659, 3.895], [1.562, 3.432, 8.436], [11.275, 11.047, 2.37], [10.368, 6.566, 3.663], [5.028, 11.06, 7.598], [7.991, 8.829, 5.022], [4.324, 4.814, 3.792], [5.442, 7.347, 3.781], [10.347, 9.301, 6.298], [10.785, 9.079, 0.166], [3.615, 2.779, 2.193], [4.288, 0.804, 0.713]], "Si": [[7.558, 10.518, 1.664], [3.119, 1.874, 0.959], [4.629, 1.083, 8.403], [5.221, 6.236, 9.314], [9.333, 8.39, 0.091], [8.678, 0.468, 7.393], [6.75, 2.79, 7.543], [1.513, 10.96, 1.933], [10.063, 0.674, 1.876], [2.591, 11.194, 4.733], [7.509, 5.099, 5.514], [1.247, 5.479, 1.042], [10.525, 5.475, 4.9], [0.964, 8.491, 0.275], [8.732, 9.015, 6.472], [10.384, 3.754, 2.65], [3.145, 4.139, 2.923], [6.118, 4.399, 0.216], [8.256, 7.111, 8.842], [5.696, 1.21, 0.036]]}}, "run_times": ["melt and quench on the learned potential PET-MAD-S 1.6 (with VASP's single points, to correct its pressure), 6 runs (99 to 102 atoms): 6,963 to 11,593 s each on 4 vCPUs (AMD EPYC).", "r²SCAN+rVV10 relaxation in VASP, 6 runs (99 to 102 atoms): 659 to 1,186 s each on 16 vCPUs (AMD EPYC, Intel Xeon).", "r²SCAN response to a field in VASP, 4 runs (102 atoms): 1,620 to 4,015 s each on 16 vCPUs (AMD EPYC, Intel Xeon).", "r²SCAN response to a field in VASP (again, by damped steps, as the Born charges had missed their sum rule), 3 runs (102 atoms): 2,499 to 10,231 s each on 16 vCPUs (AMD EPYC).", "r²SCAN+rVV10 force constants in VASP, 4 runs (102 atoms): 1,161 to 5,220 s each on 16 vCPUs (AMD EPYC).", "r²SCAN+rVV10 elastic constants in VASP, 6 runs (99 to 102 atoms): 2,030 to 4,951 s each on 16 vCPUs (AMD EPYC).", "HSE06 levels in VASP, 4 runs (102 atoms): 236 to 367 s each on 16 vCPUs (AMD EPYC, Intel Xeon).", "r²SCAN optical spectrum in VASP, 4 runs (102 atoms): 607 to 1,151 s each on 16 vCPUs (AMD EPYC, Intel Xeon)."]}